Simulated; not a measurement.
{"formula": "ZnInF3", "space_group": "Cmcm", "property": "effective masses", "method": {"name": "r²SCAN+rVV10 without spin–orbit coupling or phonons, as the bare bands' conductivity masses, averaged over each edge's carriers at 300 K", "program": "The DFT code and BoltzTraP2 26.3.1", "known_error": "Our tests don't cover masses that fail their checks, or that are from a gap under 0.1 eV."}, "caution": "The crystal's structure or ground state is in some doubt; see the notes after the results.", "values": {"electron_mass_mₑ": null, "hole_mass_mₑ": null}, "structure": {"cell": {"a": 3.033, "b": 12.036, "c": 7.933}, "sites": [["Zn", "4a", 0, 0, 0], ["In", "4c", 0, 0.2834, 0.25], ["F", "4c", 0, 0.9673, 0.25], ["F", "8f", 0, 0.3876, 0.514]], "relaxed_in": "r²SCAN+rVV10", "starting_structure": "a calculated one from the Alexandria database"}, "ground_state": {"method": "r²SCAN+rVV10", "program": "dft", "energy_above_hull_meV_per_atom": 62, "magnetic_order": "none"}, "notes_on_the_results": {"notes": ["Carrier masses, by BoltzTraP2 on the DFT code's bands in r²SCAN+rVV10 without spin–orbit coupling, whose gap is 0.43 eV. They are averaged over the carriers in all of a band edge's valleys at 300 K, with one relaxation time. Below, k is in the reciprocal axes of the conventional cell. The figures in these notes are only a guide, and aren't given as values.", "Electrons, whose edge lies at a point near k = (0.5, 0.52, 0.38): 0.056 mₑ along a, 5.10 along c and 14.4 along b, with a harmonic mean of 0.16. Within the layers the mass runs from 0.056 mₑ along a to 5.10 along c, with a harmonic mean of 0.11. Their density-of-states mass, with all bands and valleys, is 3.93 mₑ. At the edge's own wavevector, the next band lies 0.08 eV higher. Among the states within 0.1 eV of the edge, that vertical distance falls to zero.", "Holes, whose edge lies at a point near k = (0.52, 0, 0): 0.048 mₑ along a, 5.36 along c and 9.32 along b, with a harmonic mean of 0.14. Within the layers the mass runs from 0.048 mₑ along a to 5.36 along c, with a harmonic mean of 0.096. Their band comes within 0.02 eV of that edge at a point near k = (0.5, 0.52, 0.38), where the gap counts as direct. Their density-of-states mass, with all bands and valleys, is 3.70 mₑ. At the edge's own wavevector, the next band lies 0.30 eV lower. Among the states within 0.1 eV of the edge, that vertical distance falls to zero.", "The interpolation failed our checks on a uniform k-mesh of 432 points, so these masses are from one of 1,120, with any finer points near the band edges.", "These masses aren't settled, since they fail our usual checks: the electrons' and holes' interpolated slopes are too far from the calculated ones.", "The remaining notes are on the crystal's structure and ground state.", "In r²SCAN+rVV10, a gap as narrow as this crystal's is often half the real one, or less."]}, "run_times": {"this_property": ["r²SCAN+rVV10 single point with band energies, 16 runs (10 atoms, 160 k-points): from 6 s (bands at 88 k-points) to 17 s (bands at 987 k-points) on 16 vCPUs (AMD EPYC), summing to 2.8 min.", "r²SCAN+rVV10 single point with band energies, 2 runs (10 atoms, 160 k-points, bands at 2 k-points): 8 to 11 s each on 4 vCPUs (AMD EPYC).", "BoltzTraP2, band interpolation and Boltzmann transport (10 atoms, 4 bands, 691 irreducible k-points): 36 s on 4 vCPUs (AMD EPYC).", "BoltzTraP2, band interpolation and Boltzmann transport (10 atoms, 4 bands, 1,546 irreducible k-points): 3.1 min on 32 vCPUs (AMD EPYC).", "Together these used 2.5 vCPU-hours."]}}